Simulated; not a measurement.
{"series": "Responses to fields and strains: Fluorite oxides with 2 Mg on cation sites and 2 anion vacancies, in a cell of 32 formula units, as a (001) film at 0% strain", "what_changes": "the host", "about": "These values are gathered from the members' own records, and the series may have further members that aren't given here. A pair of members is compared in the methods that have both. The methods disagree on it if two put it in opposite orders, each by more than any stated margin, and it's otherwise too close to tell if one is within that margin. Signs are counted likewise. A percentage is null where the mean size is within the margin. Agreement between methods doesn't show that they're right.", "quantities": [{"quantity": "the polar phase's static permittivity normal to the film", "methods_and_checks": ["DFT, for one domain at 0 K, from structures that the learned potential PET-MAD proposed. Each functional has its own relaxations. Against measurements, the static permittivity of stress-free cells in r²SCAN+rVV10 had errors of −31 to +145% (8 values) in HfO2 and its alloys and −11 to +27% (6 values) in ZrO2 and its alloys."], "members": [{"member": "Hf0.5Zr0.5O2", "r²SCAN+rVV10": 26.3, "r²SCAN": 26.4, "PBEsol": 26.9, "LDA": 26.9}, {"member": "HfO2", "r²SCAN+rVV10": 22.3, "r²SCAN": 22.7, "PBEsol": 23.3, "LDA": 22.5}, {"member": "ZrO2", "note": "In r²SCAN+rVV10 the polar cell lies 27% of the way from the pure phase to the tetragonal phase, so its piezoelectric constants can be far from an undistorted one's. The polar phase's ions don't respond linearly to fields of ±1 MV/cm in r²SCAN+rVV10, so its linear values may hold only for much smaller ones.", "r²SCAN+rVV10": 51.5, "r²SCAN": 43.8, "PBEsol": 42.7}], "agreement": {"margin": 0.4, "all methods": {"on_each_member's_sign": {"agree": 3, "disagree": 0}, "on_each_pair's_order": {"agree": 3, "disagree": 0}}, "r²SCAN against r²SCAN+rVV10": {"on_each_member's_sign": {"agree": 3, "disagree": 0}, "on_each_pair's_order": {"agree": 3, "disagree": 0}, "mean_difference": -2.4, "mean_absolute_difference_as_percent_of_the_mean_size": 8.2, "mean_absolute_difference_in_changes_between_members_as_percent_of_their_mean_size": 27.7}, "PBEsol against r²SCAN+rVV10": {"on_each_member's_sign": {"agree": 3, "disagree": 0}, "on_each_pair's_order": {"agree": 3, "disagree": 0}, "mean_difference": -2.4, "mean_absolute_difference_as_percent_of_the_mean_size": 10.4, "mean_absolute_difference_in_changes_between_members_as_percent_of_their_mean_size": 33.6}, "LDA against r²SCAN+rVV10": {"on_each_member's_sign": {"agree": 2, "disagree": 0}, "on_each_pair's_order": {"agree": 1, "disagree": 0}, "mean_difference": 0.4, "mean_absolute_difference_as_percent_of_the_mean_size": 1.6, "mean_absolute_difference_in_changes_between_members_as_percent_of_their_mean_size": 10.0}}}, {"quantity": "the polar phase's e33, in C/m²", "methods_and_checks": ["DFT, for one domain at 0 K, from structures that the learned potential PET-MAD proposed. Each functional has its own relaxations. Signs are for an axis along the polarisation, as counted from the fluorite structure. This quantity wasn't checked against measurements in HfO2 or ZrO2."], "members": [{"member": "Hf0.5Zr0.5O2", "LDA": -0.76}, {"member": "HfO2", "r²SCAN": -0.75, "PBEsol": -0.8, "LDA": -0.9}, {"member": "ZrO2", "note": "In r²SCAN+rVV10 the polar cell lies 27% of the way from the pure phase to the tetragonal phase, so its piezoelectric constants can be far from an undistorted one's. The polar phase's ions don't respond linearly to fields of ±1 MV/cm in r²SCAN+rVV10, so its linear values may hold only for much smaller ones.", "r²SCAN": -0.22, "PBEsol": -0.38}]}, {"quantity": "the polar phase's d33 with its plane clamped, in pm/V", "methods_and_checks": ["DFT, for one domain at 0 K, from structures that the learned potential PET-MAD proposed. Each functional has its own relaxations. Signs are for an axis along the polarisation, as counted from the fluorite structure. This quantity wasn't checked against measurements in HfO2 or ZrO2."], "members": [{"member": "Hf0.5Zr0.5O2", "r²SCAN": -1.69, "PBEsol": -1.93, "LDA": -1.87}, {"member": "HfO2", "r²SCAN": -1.85, "PBEsol": -2.08, "LDA": -2.22}, {"member": "ZrO2", "note": "In r²SCAN+rVV10 the polar cell lies 27% of the way from the pure phase to the tetragonal phase, so its piezoelectric constants can be far from an undistorted one's. The polar phase's ions don't respond linearly to fields of ±1 MV/cm in r²SCAN+rVV10, so its linear values may hold only for much smaller ones.", "r²SCAN": -0.12, "PBEsol": -0.52}]}, {"quantity": "the tetragonal phase's static permittivity normal to the film, with its fourfold axis in the film's plane", "methods_and_checks": ["DFT, for one domain at 0 K, from structures that the learned potential PET-MAD proposed. Each functional has its own relaxations. Against measurements, the static permittivity of stress-free cells in r²SCAN+rVV10 had errors of −31 to +145% (8 values) in HfO2 and its alloys and −11 to +27% (6 values) in ZrO2 and its alloys."], "members": [{"member": "Hf0.5Zr0.5O2", "note": "In every method the tetragonal cell has distorted with the cell's own period, and only 53 to 71% of the Hf and Zr that could have eight bonds keep them. That can halve its permittivity.", "r²SCAN+rVV10": 40.3, "r²SCAN": 36.7, "PBEsol": 41.8, "LDA": 37.1}, {"member": "HfO2", "note": "In every method the tetragonal cell has distorted with the cell's own period, and only 53% of the Hf and Zr that could have eight bonds keep them. That can halve its permittivity.", "r²SCAN+rVV10": 35.8, "r²SCAN": 38.0, "PBEsol": 38.6, "LDA": 34.3}, {"member": "ZrO2", "note": "In every method the tetragonal cell has distorted with the cell's own period, and only 71% of the Hf and Zr that could have eight bonds keep them. That can halve its permittivity.", "r²SCAN+rVV10": 43.1, "r²SCAN": 43.4, "PBEsol": 44.5}], "agreement": {"margin": 0.4, "all methods": {"on_each_member's_sign": {"agree": 3, "disagree": 0}, "on_each_pair's_order": {"agree": 2, "disagree": 1}}, "r²SCAN against r²SCAN+rVV10": {"on_each_member's_sign": {"agree": 3, "disagree": 0}, "on_each_pair's_order": {"agree": 2, "disagree": 1}, "mean_difference": -0.367, "mean_absolute_difference_as_percent_of_the_mean_size": 5.1, "mean_absolute_difference_in_changes_between_members_as_percent_of_their_mean_size": 79.5}, "PBEsol against r²SCAN+rVV10": {"on_each_member's_sign": {"agree": 3, "disagree": 0}, "on_each_pair's_order": {"agree": 3, "disagree": 0}, "mean_difference": 1.9, "mean_absolute_difference_as_percent_of_the_mean_size": 4.8, "mean_absolute_difference_in_changes_between_members_as_percent_of_their_mean_size": 19.2}, "LDA against r²SCAN+rVV10": {"on_each_member's_sign": {"agree": 2, "disagree": 0}, "on_each_pair's_order": {"agree": 1, "disagree": 0}, "mean_difference": -2.35, "mean_absolute_difference_as_percent_of_the_mean_size": 6.2, "mean_absolute_difference_in_changes_between_members_as_percent_of_their_mean_size": 37.8}}}, {"quantity": "the monoclinic phase's static permittivity normal to the film, with its long axis (when stress-free) along the film's normal and its twofold axis in the film's plane", "methods_and_checks": ["DFT, for one domain at 0 K, from structures that the learned potential PET-MAD proposed. Each functional has its own relaxations. Against measurements, the static permittivity of stress-free cells in r²SCAN+rVV10 had errors of −31 to +145% (8 values) in HfO2 and its alloys and −11 to +27% (6 values) in ZrO2 and its alloys."], "members": [{"member": "Hf0.5Zr0.5O2", "r²SCAN+rVV10": 15.3, "r²SCAN": 15.7, "PBEsol": 16.0, "LDA": 15.1}, {"member": "HfO2", "r²SCAN+rVV10": 14.4, "r²SCAN": 14.8, "PBEsol": 15.1, "LDA": 14.4}, {"member": "ZrO2", "r²SCAN+rVV10": 16.2, "r²SCAN": 16.6, "PBEsol": 16.8}], "agreement": {"margin": 0.2, "all methods": {"on_each_member's_sign": {"agree": 3, "disagree": 0}, "on_each_pair's_order": {"agree": 3, "disagree": 0}}, "r²SCAN against r²SCAN+rVV10": {"on_each_member's_sign": {"agree": 3, "disagree": 0}, "on_each_pair's_order": {"agree": 3, "disagree": 0}, "mean_difference": 0.4, "mean_absolute_difference_as_percent_of_the_mean_size": 2.6, "mean_absolute_difference_in_changes_between_members_as_percent_of_their_mean_size": 0.0}, "PBEsol against r²SCAN+rVV10": {"on_each_member's_sign": {"agree": 3, "disagree": 0}, "on_each_pair's_order": {"agree": 3, "disagree": 0}, "mean_difference": 0.667, "mean_absolute_difference_as_percent_of_the_mean_size": 4.4, "mean_absolute_difference_in_changes_between_members_as_percent_of_their_mean_size": 5.6}, "LDA against r²SCAN+rVV10": {"on_each_member's_sign": {"agree": 2, "disagree": 0}, "on_each_pair's_order": {"agree": 1, "disagree": 0}, "mean_difference": -0.1, "mean_absolute_difference_as_percent_of_the_mean_size": 0.7, "mean_absolute_difference_in_changes_between_members_as_percent_of_their_mean_size": 22.2}}}]}